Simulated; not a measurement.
{"formula": "C2HN3PbS", "space_group": "Pbca", "property": "effective masses", "method": {"name": "r²SCAN+rVV10 without spin–orbit coupling or phonons, as the bare bands' conductivity masses, averaged over each edge's carriers at 300 K", "program": "The DFT code and BoltzTraP2 26.3.1", "known_error": "Without spin–orbit coupling, masses in compounds of Tl, Pb, Bi, Po or At can be far off, and in our tests on two lead chalcogenides were about four times the measured ones or more."}, "notes": ["A carrier's mass is the harmonic mean over directions.", "The distance to the next band is the least at one k-point, among the states within 0.1 eV of the edge.", "Spin–orbit coupling on its heavy atoms can change the masses markedly.", "Coordinates of k are in the reciprocal axes of the conventional cell.", "The remaining notes are on the crystal's structure and ground state.", "The gap in r²SCAN+rVV10 is typically 20 to 30% too narrow, by our tests.", "With spin–orbit coupling a gap in r²SCAN+rVV10 is usually too narrow, so it needn't be nearer the real one than the gap without."], "caution": "The crystal's structure or ground state is in some doubt; see the notes after the results.", "structure": {"cell": {"a": 8.385, "b": 12.988, "c": 8.881}, "sites": [["Pb", "8c", 0.117, 0.1799, 0.0228], ["C", "8c", 0.134, 0.6359, 0.7412], ["C", "8c", 0.1768, 0.0166, 0.3136], ["N", "8c", 0.0885, 0.5749, 0.6278], ["N", "8c", 0.1162, 0.0239, 0.176], ["N", "8c", 0.1903, 0.5812, 0.86], ["H", "8c", 0.2129, 0.0823, 0.3798], ["S", "8c", 0.1205, 0.7307, 0.2361]], "relaxed_in": "r²SCAN+rVV10", "starting_structure": "a measured one from the Crystallography Open Database"}, "values": {"electron_mass_mₑ": 0.57, "electron_masses_by_direction_mₑ": {"along c": 0.41, "along a": 0.46, "along b": 1.5}, "electron_density_of_states_mass_mₑ": 0.62, "effective_density_of_conduction_states_at_300_K_per_cm3": 1.2e+19, "conduction_bottom_at": "Γ", "distance_to_the_next_conduction_band_eV": 0.03, "hole_mass_mₑ": 0.7, "hole_masses_by_direction_mₑ": {"along a": 0.46, "along c": 0.5, "along b": 11}, "hole_density_of_states_mass_mₑ": 1.7, "effective_density_of_valence_states_at_300_K_per_cm3": 5.4e+19, "valence_top_at": "near k = (0, 0.33, 0)", "distance_to_the_next_valence_band_eV": 0.0}, "ground_state": {"method": "r²SCAN+rVV10", "program": "dft", "energy_above_hull_meV_per_atom": 239, "magnetic_order": "none"}, "notes_on_the_results": {"notes": ["The valence band comes within 0.02 eV of its top at Γ too.", "The remaining notes are on the crystal's structure and ground state.", "The ground state's band edges weren't searched for again with spin–orbit coupling, so its gap with that may be too wide."]}, "run_times": {"this_property": ["r²SCAN+rVV10 single point with band energies, 6 runs (64 atoms, 12 k-points): from 23 s (bands at 20 k-points) to 1.7 min (bands at 94 k-points) on 16 vCPUs, summing to 6.5 min.", "BoltzTraP2, band interpolation and Boltzmann transport (64 atoms, 7 bands, 345 irreducible k-points): 5 s on 4 vCPUs (Intel Xeon).", "Together these used 1.7 vCPU-hours."]}}